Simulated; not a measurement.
{"formula": "LaAgSb2", "space_group": "P4/nmm", "property": "electric field gradients and quadrupole couplings", "method": {"name": "r²SCAN+rVV10", "program": "dft", "known_error": "In our tests on 74 crystals, 83 quadrupole couplings of various elements lay typically 10% from the measured ones, and within 25% four times in five, though small ones can be far off."}, "notes": ["The gradients are for atoms at rest. Vzz is the tensor's principal value of largest size. A coupling is the size of eQVzz/h, for the isotope's tabulated quadrupole moment Q (Stone, IAEA, INDC(NDS)-0833, 2021). A site's number counts its element's sites in the structure's order.", "Spin–orbit coupling is left out, which can move the gradients at and beside Sb. In our tests it moved some heavy elements' by next to nothing, and Bi's in Bi₂Se₃ by over half."], "caution": "Some of these results are doubtful; see the notes after them.", "structure": {"origin_choice": 2, "cell": {"a": 4.389, "c": 10.974}, "sites": [["La", "2c", 0.25, 0.25, 0.2612], ["Ag", "2a", 0.75, 0.25, 0], ["Sb", "2b", 0.75, 0.25, 0.5], ["Sb", "2c", 0.25, 0.25, 0.8319]], "relaxed_in": "r²SCAN+rVV10", "starting_structure": "a calculated one from the Materials Project"}, "values": {"sites": {"La": {"Vzz_1e21_V_per_m2": 3.55, "asymmetry": 0.0, "isotope": "139La", "quadrupole_coupling_size_MHz": 17.7, "highest_NQR_line_MHz": 3.79}, "Ag": {"Vzz_1e21_V_per_m2": -0.65, "asymmetry": 0.0}, "Sb1": {"Vzz_1e21_V_per_m2": -43.7, "asymmetry": 0.0, "Vzz_axis": "along c", "isotope": "121Sb", "quadrupole_coupling_size_MHz": 573, "highest_NQR_line_MHz": 172}, "Sb2": {"Vzz_1e21_V_per_m2": 10.6, "asymmetry": 0.0, "Vzz_axis": "along c", "isotope": "121Sb", "quadrupole_coupling_size_MHz": 139, "highest_NQR_line_MHz": 41.8}}}, "ground_state": {"method": "r²SCAN+rVV10", "program": "dft", "energy_above_hull_meV_per_atom": 0, "magnetic_order": "none"}, "notes_on_the_results": {"notes": ["By Löwdin's projections, Sb1's p orbital along the axis of Vzz holds 1.41 electrons, and the two across it 0.98 each on average; Sb2's p orbital along the axis of Vzz holds 1.30 electrons, and the two across it 1.31 each on average. These counts move charge from anions to cations, so they compare only between sites with like neighbours, and to about 0.03 electron. They can explain a change of tens of percent in a gradient, but no smaller one.", "At La and Ag, a coarser mesh of k-points may change the gradient by up to a quarter, or by 0.04 × 10²¹ V/m² where it is small."]}, "run_times": {"this_property": ["r²SCAN+rVV10 single point with electric field gradients, 2 runs (8 atoms): 7 s (800 k-points) and 12 s (1,960 k-points) on 16 vCPUs (AMD EPYC).", "r²SCAN+rVV10 single point (8 atoms, 384 k-points): 14 s on 4 vCPUs (AMD EPYC).", "Together these used 6.0 vCPU-minutes."]}}